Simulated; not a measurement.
{"fragment": "CH3NHCH2", "formula": "C2H6N", "face": "Ru(10-11)", "about": "Part of a network of reactions for the thermal atomic layer deposition of Ru on itself. The slab was cut from the crystal at rev-vdW-DF2's lattice (a = 2.711, c = 4.276 Å), and is 6.5 Å thick, with its lowest 50% of atoms held. In rev-vdW-DF2 its surface energy is 10% above that of the lowest face that was tried, (0001). In rev-vdW-DF2's tests of this slab with Cl, CO and an adatom, a finer k-mesh than the energies' moved an energy of adsorption by up to 0.02 eV (1.0%), a wider cell (where the site was the same) by 0.008 eV (0.4%), and more held layers by 0.09 eV (4.8%), where the percentages are of those energies' mean size.", "method": "Plane-wave PAW DFT. rev-vdW-DF2 made the structures and vibrations, from starts that learned potentials proposed, and r²SCAN+rVV10, optB88-vdW and RPBE are single points on those structures. optB88-vdW is close kin to rev-vdW-DF2, so their agreement shows little, and RPBE has no dispersion, so it binds large fragments too weakly. A star marks what is adsorbed. Each fragment is alone in its cell on a clean face, where a film that grows is crowded and rough. Energies are electronic, with no zero-point energy unless they say so. The slab is Ru56, with its lowest 28 atoms held, in a cell of 0.93 nm² by 25 Å, with a dipole correction. Its k-mesh is 2×2 shifted for structures and 3×3 for energies, which are extrapolated from a Gaussian smearing of 0.2 eV. Each energy had a search for lower electronic states. rev-vdW-DF2's also tested for a magnet, and the other methods have spin only where it found one. Free molecules and solids were relaxed in rev-vdW-DF2 too, in cells and meshes of their own, and each method has one cutoff for them and the slab. Atoms count as bonded within 1.22 times the sum of their covalent radii plus 0.1 Å, and hollows of different stacking aren't told apart. Wavenumbers are with the slab held still, so by the reduced mass the stretch of a bond to one of its atoms is too low, by up to about half where that atom is much the lighter.", "search": "The learned potential PET-MAD relaxed 112 starts, which were made by docking it at random sites. It then tried 64 changes to the lowest. Another learned potential relaxed 144 more starts. DFT relaxed 5 of the proposed structures.", "known_errors": ["Against 9 binding energies of H, O and small molecules on Ru, Rh and Ir, derived from measurements, the mean absolute error was 0.33 eV (29% of the mean size) in rev-vdW-DF2, 0.49 (43%) in r²SCAN+rVV10, 0.33 (29%) in optB88-vdW and 0.29 (25%) in RPBE. In rev-vdW-DF2, all of them were too strong. RPBE's error is mostly that of NH₃ and two alkanes, which it binds too weakly or not at all. In rev-vdW-DF2, 7 differences between them of over 0.2 eV (0.61 on average) were 25% off, and 100% had the right sign. So rev-vdW-DF2 missed our pass mark (0.2 eV and 25%, with differences under 50% off and 85% right in sign). Trends between faces are barely tested. No measured case had a halogen, a precursor or a large ligand, or was on Mo or a compound.", "A random 75 early fragments were searched again, about three times as hard and from another seed. In rev-vdW-DF2 that found a state over 0.1 eV lower (3% of a mean formation energy) in 6 of them, by at most 0.8 eV. The larger ones among them had had about 50 to 65 starts on PET-MAD, where later ones have 112."], "formation_energy_eV": {"reaction": "2 CH4(g) + NH3(g) → CH3NHCH2* + 2.5 H2(g)", "rev-vdW-DF2": 0.58, "r²SCAN+rVV10": 0.63, "optB88-vdW": 0.63, "RPBE": 1.92, "range": "1.34 eV, 143% of their mean size (0.05 eV without RPBE)", "signs": "agree"}, "in_rev-vdW-DF2": {"bonded": "C to 2 Ru; H to 1 Ru; N to 1 Ru", "bonds_to_the_slab_Å": {"C1–Ru(s)": [2.17, 2.38], "H3–Ru(s)": [2.01], "N4–Ru(s)": [2.14]}, "own_bonds_Å": {"C1–H2": 1.1, "C1–H3": 1.15, "C1–N4": 1.48, "N4–H5": 1.03, "N4–C6": 1.48, "C6–H7": 1.1, "C6–H8": 1.1, "C6–H9": 1.1}, "bader_charge_e": -0.15, "bader_charges_e": {"C1": 0.03, "H2": 0.05, "H3": -0.01, "N4": -0.97, "H5": 0.37, "C6": 0.3, "H7": 0.04, "H8": 0.01, "H9": 0.03}, "work_function_eV": {"clean": 5.2, "with_it": 4.12}, "d_band_centre_of_the_bonded_atoms_when_clean_eV": -1.38, "largest_move_of_a_slab_atom_Å": 0.07, "wavenumbers_cm-1": "79 125 184 204 237 348 416 506 538 845 919 1018 1041 1106 1163 1185 1366 1386 1393 1437 1438 2474 2915 2919 3008 3040 3323", "poses_and_their_eV_above_it_on_the_structures_mesh": [["C to 2 Ru; H to 1 Ru; N to 1 Ru", 0.0], ["C to 2 Ru; H to 1 Ru; N to 1 Ru", 0.04], ["C to 2 Ru; H to 1 Ru; N to 1 Ru", 0.06], ["C to 2 Ru; N to 1 Ru", 0.3]], "structure_Å": "C1 0.00 0.00 1.71; H2 -0.85 -0.23 2.38; H3 0.73 -0.86 1.94; N4 0.71 1.25 2.06; H5 0.01 1.97 2.30; C6 1.73 1.15 3.12; H7 2.50 0.45 2.79; H8 1.28 0.80 4.06; H9 2.19 2.14 3.26; Ru(s) -0.95 0.24 -0.23; Ru(s) 1.24 -1.14 0.02; Ru(s) 1.28 1.66 0.04"}, "run_times": ["a search for a fragment's poses with the learned potential PET-MAD (65 atoms): 364 s on 16 vCPUs (AMD EPYC).", "relaxations with a learned potential, and not DFT (65 atoms): 26 s on one shared H100.", "rev-vdW-DF2 relaxation of a slab, 6 runs (56 to 65 atoms): 27 to 815 s each on 16 vCPUs (AMD EPYC, Intel Xeon).", "rev-vdW-DF2 single point on a slab, with a search for lower electronic states, 3 runs (56 to 65 atoms): 19 to 494 s each on 16 vCPUs (AMD EPYC, Intel Xeon).", "r²SCAN+rVV10 single point on a slab, with a search for lower electronic states, 2 runs (56 to 65 atoms): 107 to 260 s each on 16 vCPUs (AMD EPYC, Intel Xeon).", "optB88-vdW single point on a slab, with a search for lower electronic states, 2 runs (56 to 65 atoms): 68 to 112 s each on 16 vCPUs (Intel Xeon).", "RPBE single point on a slab, with a search for lower electronic states, 2 runs (56 to 65 atoms): 29 to 35 s each on 16 vCPUs (AMD EPYC).", "rev-vdW-DF2 force constants of an adsorbate by finite differences in the DFT code, 2 runs (65 atoms): 790 to 939 s each on 16 vCPUs (Intel Xeon)."]}